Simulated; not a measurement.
{"formula": "InTaO4", "space_group": "Cmmm", "property": "spin–orbit splittings at the band edges", "method": {"name": "r²SCAN with spin–orbit coupling", "program": "dft", "known_error": "In our tests on 11 semiconductors with no atom heavier than tellurium, r²SCAN's split-off energies were typically 5% under the measured ones (in Carrier and Wei, arXiv:cond-mat/0403409), while its gaps are usually too narrow, and its spin splittings have had only one test against measurement (Sakano et al., arXiv:1205.3005)."}, "notes": ["The bands, and so the gap, were made self-consistent with spin–orbit coupling, with no atom moved.", "The crystal has an inversion, which with time reversal keeps every level twofold, so no band's spins are split.", "The remaining notes are on the crystal's structure and ground state.", "In a wide-gap oxide of Ti, V, Nb, Ta, Mo or W, the gap in r²SCAN is typically 0 to 15% below the measured edge of absorption, by our tests."], "caution": "The crystal's structure or ground state is in some doubt; see the notes after the results.", "values": {"r²SCAN_gap_without_the_coupling_eV": 3.05, "r²SCAN_gap_with_the_coupling_eV": 3.05, "valence_top_at": "Γ", "conduction_bottom_at": "Γ", "valence_spin_splitting_meV": 0, "valence_spin_splitting_coefficient_α_eV_Å": 0, "conduction_spin_splitting_meV": 0, "conduction_spin_splitting_coefficient_α_eV_Å": 0}, "structure": {"cell": {"a": 6.754, "b": 6.981, "c": 3.144}, "sites": [["In", "2a", 0, 0, 0], ["Ta", "2c", 0.5, 0, 0.5], ["O", "4h", 0.2104, 0, 0.5], ["O", "4i", 0, 0.3185, 0]], "relaxed_in": "r²SCAN", "starting_structure": "a calculated one from the Alexandria database"}, "ground_state": {"method": "r²SCAN", "program": "dft", "energy_above_hull_meV_per_atom": 52, "magnetic_order": "none"}, "notes_on_the_results": {"notes": ["Without the coupling, neither edge is a threefold level that lies clear of the other bands, so no split-off energy is given.", "The remaining notes are on the crystal's structure and ground state.", "The crystal lies 52 meV per atom above another structure of this formula, a measured one (COD 4329321) in space group P2/c."]}, "run_times": {"this_property": ["r²SCAN+SOC single point with band energies (6 atoms, 128 k-points, with a search for the band edges over many further k-points): 6 s on 16 vCPUs (AMD EPYC)."]}}